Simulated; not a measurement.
{"reaction": "[Mg(NCO)2]2 → 2 Mg(NCO)2", "what": "Splitting the dimer of bis(isocyanato)magnesium, in the gas", "ligands": {"NCO": "isocyanato"}, "about": "Each species is calculated as one uncharged molecule in vacuum, in its lowest form found, whatever its form in a real solid, liquid or vapour. Molecules are chosen to fill series, and some have never been made.", "series": ["Splitting the dimer of MgZ2, in the gas"], "method": {"program": "The DFT code, in Gaussian basis sets, with all electrons and scalar relativity (X2C).", "structures": "Shapes, conformers and spins were searched with the learned potential OrbMol-v2. The lowest few of each spin were then relaxed in PBE0-D3(BJ), which also gave the harmonic vibrations. That used x2c-TZVPPall on C and H, and the energies' basis on other atoms.", "energies": "Single points on those structures, each with a search for lower electronic states, in x2c-TZVPPall (quadruple zeta from K on) with added diffuse functions, and with no counterpoise correction. Open shells are unrestricted, and so is a singlet where that lowers it. Each species has the spin that is lowest in ωB97M-V, which is the main method. ωB97M(2) is a double hybrid.", "CCSD(T)": "On restricted Hartree–Fock orbitals, in x2c-TZVPPall, plus MP2's change on going to x2c-QZVPPall with added diffuse functions. Hf to Hg instead have cc-pwCVTZ-PP and cc-pwCVQZ-PP, with core potentials. The valence is correlated, with any shells just under it, and the rest is frozen. It isn't extrapolated to a complete basis.", "thermal_terms": "An ideal gas at 1 bar, of rigid rotors with PBE0-D3(BJ)'s unscaled harmonic vibrations. The entropy of modes under about 100 cm⁻¹ is damped by Grimme's formula. Only one conformer counts, so entropies and free energies of floppy molecules are rough. All the methods share these terms, and the spin–orbit shift.", "charges_and_bond_orders": "Intrinsic charges and spin populations come from the DFT code's own form of intrinsic atomic orbitals, and bond orders are Wiberg–Mayer indices in similar orbitals.", "spin_orbit_coupling": "Only degenerate radicals' first-order lowering is counted, from their PBE0 orbitals, or for a free atom from the DFT code's built-in PBE atom."}, "check_against_measurements": "This reaction counts as unchecked, as the check had too few cases like it. On 20 measured enthalpies of splitting dimers (halides of Li, Na, K, Al, Ga, In, Sn and Fe, and Al2Me6), ωB97M-V is off by a mean of 5 kJ/mol (3.1%), and passes the marks that were set beforehand.", "check_of_the_search": "Of 139 random reactions that were searched again, with 2.5 times the effort and other random starts, 0 of 263 species and 2 of 32 saddles came out over 4 kJ/mol lower. The largest fall in a barrier was 41 kJ/mol (13%). The reaction enthalpies moved by a mean of 0.1 kJ/mol (0.04%). That leaves out 1 whose repeat hadn't ended.", "products_less_reactants": {"enthalpy_at_298_K_kJ_per_mol": {"ωB97M-V": 203.4, "PBE0-D3(BJ)": 206.2, "r²SCAN-D4": 208.4, "ωB97M(2)": 207.3, "CCSD(T)": 211.3}, "agreement": "The 5 values agree on its sign. They span 8 kJ/mol, or 4% of ωB97M-V's.", "its_parts_kJ_per_mol": {"ωB97M-V electronic energy": 206.6, "spin–orbit shift": 0.0, "PBE0-D3(BJ) zero-point energy": -5.3, "heating to 298 K": 2.1}, "PBE0-D3(BJ)_entropy_at_298_K_J_per_mol_K": 154, "ωB97M-V_Gibbs_energy_at_1_bar_kJ_per_mol": {"298 K": 157, "500 K": 125, "700 K": 94}, "D3(BJ)_dispersion's_part_of_PBE0's_value_kJ_per_mol": 12.8}, "ceilings_on_the_rate": {"method": "A rough ceiling, as no path was searched: the equilibrium constant, times the rate at which the two products would rejoin if every collision of hard spheres 5 Å across did so, and at most kT/h. A barrier to rejoining, a change of spin or the need to line up makes the real rate lower, perhaps by powers of ten. It's the forward rate alone, in the high-pressure limit, so a small molecule at a reactor's pressure can be far slower, and a surface far faster. The rates aren't checked against measurements, and an error of 10 kJ/mol changes one 8-fold at 300 °C. The methods share their entropies, whose error can be tenfold too, and isn't in the spread.", "200 °C": {"log10_of_the_rate_per_s": {"ωB97M-V": -4.9, "PBE0-D3(BJ)": -5.2, "r²SCAN-D4": -5.5, "ωB97M(2)": -5.3, "CCSD(T)": -5.8}, "spread_across_methods_in_powers_of_ten": 0.9, "in_ωB97M-V": {"set_by": "the products' parting", "ΔH_kJ_per_mol": 203, "log10_of_the_prefactor_of_exp(−ΔH/RT)_per_s": 17.5}}, "300 °C": {"log10_of_the_rate_per_s": {"ωB97M-V": -1.0, "PBE0-D3(BJ)": -1.3, "r²SCAN-D4": -1.5, "ωB97M(2)": -1.4, "CCSD(T)": -1.7}, "spread_across_methods_in_powers_of_ten": 0.7, "in_ωB97M-V": {"set_by": "the products' parting", "ΔH_kJ_per_mol": 202, "log10_of_the_prefactor_of_exp(−ΔH/RT)_per_s": 17.4}}, "400 °C": {"log10_of_the_rate_per_s": {"ωB97M-V": 1.7, "PBE0-D3(BJ)": 1.5, "r²SCAN-D4": 1.3, "ωB97M(2)": 1.4, "CCSD(T)": 1.1}, "spread_across_methods_in_powers_of_ten": 0.6, "in_ωB97M-V": {"set_by": "the products' parting", "ΔH_kJ_per_mol": 201, "log10_of_the_prefactor_of_exp(−ΔH/RT)_per_s": 17.3}}}, "species": [{"species": "[Mg(NCO)2]2", "name": "bis(isocyanato)magnesium dimer", "formula": "C4Mg2N4O4", "spin": "singlet", "starts_relaxed": {"by the learned potential": 72, "by DFT, until clearly higher": 3}, "in_PBE0-D3(BJ)": {"bonds_to_the_centre": [{"ligand": "NCO", "count": 2, "binds": "bridging", "distances_Å": {"Mg–N": [2.036, 2.037]}, "sum_of_those_bonds'_orders": 0.32, "ligand's_intrinsic_charge_e": -0.82}, {"ligand": "NCO", "count": 2, "distances_Å": {"Mg–N": 1.871}, "bond_order": 0.3, "relaxed_force_constant_N_per_m": 275, "ligand's_intrinsic_charge_e": -0.84}], "angles_degrees": {"N–Mg–N": [87, 136]}, "distance_between_the_centres_Å": 2.952, "bond_order_between_the_centres": 0.0, "centre's_charge_e": {"intrinsic": 1.66, "Bader": 1.75}, "dipole_moment_D": 0.01, "highest_filled_level_eV": -8.12, "orbital_gap_eV": 6.32, "zero_point_energy_kJ_per_mol": 146.9, "entropy_at_298_K_J_per_mol_K": 530, "strongest_harmonic_infrared_bands_[cm⁻¹,km/mol]": [[409, 255], [578, 362], [729, 218], [2328, 2652], [2355, 3135]], "atoms_Å": "Mg 0.000 0.000 0.000; O 0.967 -2.071 3.347; C 1.074 -1.637 2.280; N 1.187 -1.181 1.160; O -3.774 1.889 0.388; C -2.730 1.366 0.282; N -1.666 0.834 0.173; Mg 2.628 -1.318 -0.272; O 1.662 0.755 -3.619; C 1.555 0.320 -2.551; N 1.442 -0.136 -1.432; O 6.398 -3.213 -0.665; C 5.355 -2.689 -0.555; N 4.292 -2.154 -0.443"}}, {"species": "Mg(NCO)2", "name": "bis(isocyanato)magnesium", "formula": "C2MgN2O2", "spin": "singlet", "starts_relaxed": {"by the learned potential": 32, "by DFT, until clearly higher": 3}, "in_PBE0-D3(BJ)": {"bonds_to_the_centre": [{"ligand": "NCO", "count": 2, "distances_Å": {"Mg–N": 1.861}, "bond_order": 0.3, "relaxed_force_constant_N_per_m": 291, "ligand's_intrinsic_charge_e": -0.84}], "angles_degrees": {"N–Mg–N": [180]}, "centre's_charge_e": {"intrinsic": 1.69, "Bader": 1.76}, "dipole_moment_D": 0.0, "highest_filled_level_eV": -8.35, "orbital_gap_eV": 6.67, "zero_point_energy_kJ_per_mol": 70.8, "entropy_at_298_K_J_per_mol_K": 342, "strongest_harmonic_infrared_bands_[cm⁻¹,km/mol]": [[156, 159], [659, 77], [669, 260], [1471, 39], [2352, 3036]], "atoms_Å": "Mg 0.000 0.000 0.000; O 1.279 0.292 -4.018; C 0.925 0.212 -2.906; N 0.563 0.129 -1.769; O -1.281 -0.291 4.018; C -0.926 -0.211 2.905; N -0.564 -0.129 1.769"}}], "notes_on_the_results": {"remarks": ["The dimer is bridged by 2 NCO."]}, "run_times": ["search over shapes, conformers and spins, with the learned potential OrbMol-v2, 2 runs (7 to 14 atoms): 35 to 319 s each on 4 vCPUs (AMD EPYC).", "PBE0-D3(BJ) relaxations and vibrations, in the DFT code (14 atoms): 458 s on 8 vCPUs (AMD EPYC).", "single points in four functionals, with PBE0's charges and bond orders, in the DFT code (14 atoms): 115 s on 8 vCPUs (AMD EPYC).", "PBE0-D3(BJ) relaxations and vibrations, in the DFT code (7 atoms): 212 s on 4 vCPUs (AMD EPYC).", "single points in four functionals, with PBE0's charges and bond orders, in the DFT code (7 atoms): 56 s on 4 vCPUs (AMD EPYC).", "CCSD(T) in a triple-zeta basis, and MP2 in a quadruple-zeta one, in the DFT code (14 atoms): 24 s on one H200.", "CCSD(T) in a triple-zeta basis, and MP2 in a quadruple-zeta one, in the DFT code (7 atoms): 39 s on 8 vCPUs (AMD EPYC)."]}